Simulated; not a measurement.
{"formula": "Cs3Cu3P2", "space_group": "R-3m", "property": "electric field gradients and quadrupole couplings", "method": {"name": "r²SCAN+rVV10", "program": "dft", "known_error": "In our tests on 74 crystals, 83 quadrupole couplings of various elements lay typically 10% from the measured ones, and within 25% four times in five, though small ones can be far off."}, "notes": ["The gradients are for atoms at rest. Vzz is the tensor's principal value of largest size. A coupling is the size of eQVzz/h, for the isotope's tabulated quadrupole moment Q (Stone, IAEA, INDC(NDS)-0833, 2021). A site's number counts its element's sites in the structure's order.", "The remaining notes are on the crystal's structure and ground state.", "The gap in r²SCAN+rVV10 is typically 20 to 30% too narrow, by our tests."], "values": {"sites": {"Cs1": {"Vzz_1e21_V_per_m2": -8.46, "asymmetry": 0.0, "isotope": "133Cs", "quadrupole_coupling_size_MHz": 0.702, "highest_NQR_line_MHz": 0.15}, "Cs2": {"Vzz_1e21_V_per_m2": 2.63, "asymmetry": 0.0, "isotope": "133Cs", "quadrupole_coupling_size_MHz": 0.219, "highest_NQR_line_MHz": 0.047}, "Cu": {"Vzz_1e21_V_per_m2": -10.9, "asymmetry": 0.09, "Vzz_axis": "towards a neighbouring P", "isotope": "63Cu", "quadrupole_coupling_size_MHz": 57.9, "highest_NQR_line_MHz": 29.0}, "P": {"Vzz_1e21_V_per_m2": -0.021, "asymmetry": 0.0}}}, "structure": {"cell": {"a": 6.149, "c": 20.459}, "sites": [["Cs", "3a", 0, 0, 0], ["Cs", "6c", 0, 0, 0.4082], ["Cu", "9d", 0.5, 0, 0.5], ["P", "6c", 0, 0, 0.2322]], "relaxed_in": "r²SCAN+rVV10", "starting_structure": "a calculated one, made by putting other elements into a structure from the Materials Project or the Crystallography Open Database and relaxing it with the learned potential PET-OMat"}, "ground_state": {"method": "r²SCAN+rVV10", "program": "dft", "energy_above_hull_meV_per_atom": 0, "magnetic_order": "none"}, "notes_on_the_results": {"notes": ["Among the atoms of Cu, Vzz lies along 3 different directions.", "By Löwdin's projections, Cu's d orbitals hold 9.76 electrons, and dxy + dx²−y² − (dxz + dyz)/2 − dz² is +0.13, with z along the axis of Vzz. These counts move charge from anions to cations, so they compare only between sites with like neighbours, and to about 0.03 electron. A positive imbalance makes Vzz more positive, but uneven p orbitals, which aren't counted, often outweigh it."]}, "run_times": {"this_property": ["r²SCAN+rVV10 single point with electric field gradients (8 atoms, 196 k-points): 28 s on 4 vCPUs (Intel Xeon).", "r²SCAN+rVV10 single point (8 atoms, 196 k-points): 30 s on 4 vCPUs (Intel Xeon).", "Together these used 3.9 vCPU-minutes."]}}